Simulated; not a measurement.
{"material": "YCu₂ on Si(111)", "family": "metallic compounds on silicon and germanium", "design": {"semiconductor": "Si", "face": "(111)", "contact": "YCu2"}, "name": "YCu₂ on Si(111)", "semiconductor": "Si", "semiconductor_face": "(111)", "contact": "YCu2", "contact_structure": "relaxed from COD 2310298", "contact_space_group": "Imma", "spin": "none, so any magnetic order is left out", "terminating_element": null, "segregated_element": null, "method": "Periodic cells of alternating semiconductor and contact, each with two interfaces and its own orientation of the contact, which takes the strain. The learned potential PET-MAD chose each cell's endings and arrangement. Our DFT code then relaxed all but the semiconductor's middle in r²SCAN (PAW, 480 eV). A barrier joins r²SCAN's Fermi level to the bulk's HSE06 band edges through the electrostatic potential in that middle, with spin–orbit coupling in the valence edge. It and the interface energy are means of the cell's two interfaces. The interface energy is against the bulk semiconductor and the strained contact, whose strain energy is the learned potential's, at the chemical potentials given, which are in the middle of any range that is left free, and against the pure element for any added atoms. That with no reservoir has each cell at the potentials that favour it least, of those that the two crystals allow. A relaxation has settled once its forces are under 0.12 eV/Å and the next step promises under 0.03 eV, or once they are under 0.35 eV/Å and two steps have gained under 0.03 eV.", "check_against_measurements": {"summary": "This method failed its comparison with measurements on such contacts. Against published barriers of 12 compound contacts on Si and Ge, half of them sputtered nitrides and most with one reading, it was 0.30 eV off (root mean square). The difference between two contacts was 0.36 eV off, which is worse than the 0.26 eV of predicting none, and had the right sign in only 7 of 18 pairs that differ by 0.2 eV or more. Three of the nitrides, including the worst miss, had an amorphous layer at the interface, which the calculation lacks, but it fails without them too. SiGe and interface energies are unchecked. So these values are this method's, and aren't known to be a real contact's.", "properties": {}}, "notes": ["every interface is clean and at 0 K; the search lets the outer 3 to 4 Å of each crystal mix, which for a reactive metal can take up most or all of the contact, as that may be only 11 Å thick", "the search is short and can miss the lowest arrangement, and the barriers have no image lowering or band bending", "the k-mesh is shifted to leave out the zone's centre, so states at a band's very edge aren't sampled; a negative barrier means that the Fermi level lies in the band, and its size is rough", "VASP supplied the band edges' small steps from the k-mesh to the true extrema, and the spin–orbit shift"], "caution": "Some of these results are doubtful; see the notes after them.", "electron_barrier_eV": 0.3, "hole_barrier_eV": 0.81, "hse06_band_gap_eV": 1.12, "interface_energy_J_per_m2": -0.08, "interface_energy_with_no_reservoir_J_per_m2": 0.12, "values_are": "means over the cells", "cells_without_a_result": 0, "barrier_standard_error_eV": 0.07, "barrier_standard_error_is": "from the difference between a cell's two interfaces", "chemical_potentials_against_the_elements_eV": {"Si": 0.0, "Y": -0.39, "Cu": -0.19}, "cells": [{"contact_face": "(101)", "contact_strains_percent": [6.8, -2.9], "area_angstrom2": 89.7, "formula": "Cu36Si96Y24", "electron_barrier_eV": 0.38, "hole_barrier_eV": 0.74, "interface_energy_J_per_m2": -0.23, "rough_electron_barriers_at_the_semiconductors_upper_and_lower_faces_from_the_field_in_its_middle_eV": [0.45, 0.31], "k_mesh": [4, 2, 1], "largest_force_eV_per_angstrom": 0.067, "relaxation_settled": true, "thickest_mixed_layer_angstrom": 0.0, "contact_atoms": 60, "contact_atoms_over_3.6_angstrom_from_the_semiconductors": 36, "structure_from_the_learned_potential": {"lattice_angstrom": [[0.0, 6.662, 0.0], [-13.463, -3.331, 0.0], [-0.609, 0.638, 33.668]], "species": ["Cu", "Cu", "Cu", "Cu", "Cu", "Cu", "Cu", "Cu", "Cu", "Cu", "Cu", "Cu", "Y", "Y", "Y", "Y", "Y", "Y", "Si", "Si", "Si", "Si", "Si", "Si", "Si", "Si", "Si", "Si", "Si", "Si", "Si", "Si", "Si", "Si", "Si", "Si", "Si", "Si", "Si", "Si", "Si", "Si", "Si", "Si", "Si", "Si", "Si", "Si", "Si", "Si", "Si", "Si", "Si", "Si", "Si", "Si", "Si", "Si", "Si", "Si", "Si", "Si", "Si", "Si", "Si", "Si", "Si", "Si", "Si", "Si", "Si", "Si", "Si", "Si", "Si", "Si", "Si", "Si", "Si", "Si", "Si", "Si", "Si", "Si", "Si", "Si", "Si", "Si", "Si", "Si", "Si", "Si", "Si", "Si", "Si", "Si", "Si", "Si", "Si", "Si", "Si", "Si", "Si", "Si", "Si", "Si", "Si", "Si", "Si", "Si", "Si", "Si", "Si", "Si", "Y", "Y", "Y", "Y", "Y", "Y", "Cu", "Cu", "Cu", "Cu", "Cu", "Cu", "Cu", "Cu", "Cu", "Cu", "Cu", "Cu", "Y", "Y", "Y", "Y", "Y", "Y", "Cu", "Cu", "Cu", "Cu", "Cu", "Cu", "Cu", "Cu", "Cu", "Cu", "Cu", "Cu", "Y", "Y", "Y", "Y", "Y", "Y"], "cartesian_positions_angstrom": [[-3.615, 3.384, -13.786], [-3.567, -0.835, -13.671], [-12.608, 0.146, -13.88], [-8.117, 3.393, -13.646], [-12.528, 2.587, -13.88], [-8.135, -0.695, -13.615], [-10.438, -0.004, -12.672], [-10.351, 2.768, -12.689], [-5.827, 3.394, -12.588], [-5.837, -0.685, -12.524], [-1.357, 3.443, -12.688], [-1.258, 5.947, -12.663], [-12.58, -1.964, -12.021], [-3.469, 1.322, -12.041], [-8.171, 1.271, -11.395], [-7.661, -2.005, -10.516], [-12.557, 1.354, -10.867], [-3.524, 4.634, -10.73], [-1.349, 2.589, -10.515], [-5.67, 2.508, -10.472], [-10.408, -0.724, -10.459], [-10.314, 3.481, -10.495], [-5.521, 0.087, -10.364], [-1.232, 0.101, -10.463], [-3.967, 0.005, -8.343], [-0.1, -0.034, -8.317], [-7.684, 0.073, -8.382], [-9.668, 3.291, -8.241], [-11.406, -0.074, -8.302], [-5.747, 3.31, -8.237], [-1.844, 3.269, -8.276], [-3.811, 4.45, -7.503], [-13.398, 1.071, -7.506], [-7.711, 4.493, -7.498], [-9.58, 1.086, -7.425], [-11.599, -2.254, -7.462], [-5.818, 1.096, -7.4], [-2.007, 1.064, -7.457], [-7.693, 4.442, -5.104], [-3.846, 4.442, -5.104], [-5.77, 1.11, -5.104], [0.0, 4.442, -5.104], [-1.923, 1.11, -5.104], [-9.616, 1.11, -5.104], [-11.539, -2.221, -5.104], [-5.77, -1.11, -4.318], [-1.923, 5.552, -4.318], [-3.846, 2.221, -4.318], [-11.539, 2.221, -4.318], [0.0, 2.221, -4.318], [-7.693, 2.221, -4.318], [-9.616, -1.11, -4.318], [-5.77, -1.11, -1.963], [-1.923, 5.552, -1.963], [-3.846, 2.221, -1.963], [-11.539, 2.221, -1.963], [0.0, 2.221, -1.963], [-7.693, 2.221, -1.963], [-9.616, -1.11, -1.963], [-3.846, 0.0, -1.178], [0.0, 6.662, -1.178], [-1.923, 3.331, -1.178], [-9.616, 3.331, -1.178], [-11.539, 0.0, -1.178], [-5.77, 3.331, -1.178], [-7.693, 0.0, -1.178], [-3.846, 0.0, 1.178], [0.0, 6.662, 1.178], [-1.923, 3.331, 1.178], [-9.616, 3.331, 1.178], [-11.539, 0.0, 1.178], [-5.77, 3.331, 1.178], [-7.693, 0.0, 1.178], [-1.923, 1.11, 1.963], [-11.539, -2.221, 1.963], [0.0, 4.442, 1.963], [-7.693, 4.442, 1.963], [-9.616, 1.11, 1.963], [-3.846, 4.442, 1.963], [-5.77, 1.11, 1.963], [-1.923, 1.11, 4.318], [-11.539, -2.221, 4.318], [0.0, 4.442, 4.318], [-7.693, 4.442, 4.318], [-9.616, 1.11, 4.318], [-3.846, 4.442, 4.318], [-5.77, 1.11, 4.318], [0.0, 2.221, 5.104], [-9.616, -1.11, 5.104], [-11.539, 2.221, 5.104], [-5.77, -1.11, 5.104], [-7.693, 2.221, 5.104], [-1.923, 5.552, 5.104], [-3.846, 2.221, 5.104], [-0.051, 2.221, 7.404], [-3.826, 2.276, 7.446], [-9.667, -1.073, 7.47], [-7.634, 2.27, 7.467], [-11.507, 2.187, 7.485], [-1.948, 5.504, 7.495], [-5.818, -1.054, 7.479], [-3.867, 0.056, 8.239], [-13.451, 3.321, 8.204], [-9.567, 3.372, 8.244], [-7.791, 0.075, 8.317], [-5.686, 3.412, 8.341], [-11.638, -0.031, 8.332], [-1.912, 3.289, 8.382], [-13.247, -0.151, 10.284], [-4.546, 4.045, 10.439], [-8.758, 0.757, 10.441], [-8.832, 3.159, 10.471], [-4.461, -0.191, 10.503], [-13.358, -2.491, 10.407], [-11.457, 1.995, 10.724], [-2.47, 2.011, 11.249], [-1.787, 5.287, 10.693], [-7.026, -1.35, 11.335], [-10.803, -1.334, 11.582], [-6.274, 1.98, 11.668], [-13.312, 0.258, 12.54], [-4.344, 4.011, 12.769], [-13.319, -2.976, 12.62], [-8.757, 0.606, 12.771], [-4.226, -0.02, 12.792], [-8.848, 3.33, 12.781], [-11.086, 0.726, 13.653], [-2.084, 3.438, 13.683], [-11.124, 3.256, 13.697], [-2.048, 0.633, 13.767], [-6.591, 3.956, 13.9], [-6.509, -0.032, 13.909], [-0.213, 5.308, 14.848], [-4.455, 1.992, 14.945], [-9.064, -1.338, 14.952], [-4.159, 5.32, 15.363], [-8.543, 1.983, 15.271], [-13.025, -1.339, 15.025], [-2.044, 3.297, 16.183], [-6.484, 0.33, 16.346], [-11.022, 3.377, 16.149], [-6.492, 3.664, 16.341], [-11.032, 0.62, 16.127], [-2.048, 0.676, 16.226], [-13.212, 3.404, 17.343], [-4.259, 3.267, 17.558], [-8.771, 0.031, 17.499], [-4.259, 0.691, 17.626], [-8.771, 3.959, 17.49], [-13.214, 0.575, 17.345], [-2.114, 5.32, 18.351], [-6.743, 1.994, 18.865], [-11.222, -1.33, 18.501], [-6.401, -1.326, 18.56], [-10.618, 1.99, 18.593], [-1.742, 1.991, 18.726]]}, "structure_relaxed_in_r2scan": {"lattice_angstrom": [[0.0, 6.662, 0.0], [-13.463, -3.331, 0.0], [-0.552, 0.716, 33.555]], "species": ["Cu", "Cu", "Cu", "Cu", "Cu", "Cu", "Cu", "Cu", "Cu", "Cu", "Cu", "Cu", "Y", "Y", "Y", "Y", "Y", "Y", "Si", "Si", "Si", "Si", "Si", "Si", "Si", "Si", "Si", "Si", "Si", "Si", "Si", "Si", "Si", "Si", "Si", "Si", "Si", "Si", "Si", "Si", "Si", "Si", "Si", "Si", "Si", "Si", "Si", "Si", "Si", "Si", "Si", "Si", "Si", "Si", "Si", "Si", "Si", "Si", "Si", "Si", "Si", "Si", "Si", "Si", "Si", "Si", "Si", "Si", "Si", "Si", "Si", "Si", "Si", "Si", "Si", "Si", "Si", "Si", "Si", "Si", "Si", "Si", "Si", "Si", "Si", "Si", "Si", "Si", "Si", "Si", "Si", "Si", "Si", "Si", "Si", "Si", "Si", "Si", "Si", "Si", "Si", "Si", "Si", "Si", "Si", "Si", "Si", "Si", "Si", "Si", "Si", "Si", "Si", "Si", "Y", "Y", "Y", "Y", "Y", "Y", "Cu", "Cu", "Cu", "Cu", "Cu", "Cu", "Cu", "Cu", "Cu", "Cu", "Cu", "Cu", "Y", "Y", "Y", "Y", "Y", "Y", "Cu", "Cu", "Cu", "Cu", "Cu", "Cu", "Cu", "Cu", "Cu", "Cu", "Cu", "Cu", "Y", "Y", "Y", "Y", "Y", "Y"], "cartesian_positions_angstrom": [[-3.655, 3.336, -13.818], [-3.6, -0.89, -13.632], [-12.721, 0.069, -13.921], [-8.125, 3.367, -13.55], [-12.616, 2.525, -13.848], [-8.139, -0.726, -13.518], [-10.548, 0.071, -12.69], [-10.417, 2.648, -12.686], [-5.814, 3.418, -12.564], [-5.854, -0.689, -12.463], [-1.46, 3.428, -12.68], [-1.328, 5.924, -12.605], [-12.647, -1.963, -12.03], [-3.547, 1.338, -11.998], [-8.243, 1.269, -11.356], [-7.687, -2.004, -10.508], [-12.624, 1.34, -10.856], [-3.616, 4.62, -10.622], [-1.368, 2.568, -10.485], [-5.736, 2.497, -10.433], [-10.44, -0.739, -10.49], [-10.356, 3.482, -10.517], [-5.58, 0.105, -10.314], [-1.288, 0.108, -10.423], [-3.916, 0.009, -8.364], [-0.085, -0.034, -8.318], [-7.668, 0.058, -8.383], [-9.671, 3.294, -8.256], [-11.4, -0.08, -8.32], [-5.756, 3.315, -8.225], [-1.845, 3.267, -8.265], [-3.812, 4.447, -7.487], [-13.393, 1.064, -7.506], [-7.712, 4.487, -7.481], [-9.571, 1.086, -7.442], [-11.596, -2.257, -7.463], [-5.788, 1.084, -7.415], [-1.989, 1.06, -7.445], [-7.693, 4.442, -5.104], [-3.846, 4.442, -5.104], [-5.77, 1.11, -5.104], [0.0, 4.442, -5.104], [-1.923, 1.11, -5.104], [-9.616, 1.11, -5.104], [-11.539, -2.221, -5.104], [-5.77, -1.11, -4.318], [-1.923, 5.552, -4.318], [-3.846, 2.221, -4.318], [-11.539, 2.221, -4.318], [0.0, 2.221, -4.318], [-7.693, 2.221, -4.318], [-9.616, -1.11, -4.318], [-5.77, -1.11, -1.963], [-1.923, 5.552, -1.963], [-3.846, 2.221, -1.963], [-11.539, 2.221, -1.963], [0.0, 2.221, -1.963], [-7.693, 2.221, -1.963], [-9.616, -1.11, -1.963], [-3.846, 0.0, -1.178], [0.0, 6.662, -1.178], [-1.923, 3.331, -1.178], [-9.616, 3.331, -1.178], [-11.539, 0.0, -1.178], [-5.77, 3.331, -1.178], [-7.693, 0.0, -1.178], [-3.846, 0.0, 1.178], [0.0, 6.662, 1.178], [-1.923, 3.331, 1.178], [-9.616, 3.331, 1.178], [-11.539, 0.0, 1.178], [-5.77, 3.331, 1.178], [-7.693, 0.0, 1.178], [-1.923, 1.11, 1.963], [-11.539, -2.221, 1.963], [0.0, 4.442, 1.963], [-7.693, 4.442, 1.963], [-9.616, 1.11, 1.963], [-3.846, 4.442, 1.963], [-5.77, 1.11, 1.963], [-1.923, 1.11, 4.318], [-11.539, -2.221, 4.318], [0.0, 4.442, 4.318], [-7.693, 4.442, 4.318], [-9.616, 1.11, 4.318], [-3.846, 4.442, 4.318], [-5.77, 1.11, 4.318], [0.0, 2.221, 5.104], [-9.616, -1.11, 5.104], [-11.539, 2.221, 5.104], [-5.77, -1.11, 5.104], [-7.693, 2.221, 5.104], [-1.923, 5.552, 5.104], [-3.846, 2.221, 5.104], [-0.015, 2.24, 7.443], [-3.783, 2.265, 7.435], [-9.662, -1.073, 7.461], [-7.614, 2.261, 7.458], [-11.506, 2.196, 7.488], [-1.912, 5.504, 7.492], [-5.811, -1.071, 7.461], [-3.867, 0.039, 8.184], [-13.432, 3.344, 8.284], [-9.538, 3.368, 8.219], [-7.777, 0.061, 8.294], [-5.648, 3.389, 8.292], [-11.587, -0.028, 8.385], [-1.897, 3.281, 8.423], [-13.268, -0.134, 10.404], [-4.564, 4.085, 10.376], [-8.75, 0.736, 10.408], [-8.782, 3.172, 10.444], [-4.517, -0.187, 10.423], [-13.345, -2.483, 10.532], [-11.423, 2.015, 10.593], [-2.366, 2.036, 11.627], [-1.85, 5.322, 10.585], [-7.01, -1.341, 11.628], [-10.84, -1.32, 11.766], [-6.243, 1.998, 11.434], [-13.358, 0.698, 12.542], [-4.422, 4.01, 12.703], [-13.356, -3.444, 12.636], [-8.79, 0.698, 12.743], [-4.296, 0.007, 12.72], [-8.932, 3.328, 12.759], [-11.117, 0.787, 13.676], [-2.122, 4.093, 13.674], [-11.164, 3.316, 13.773], [-2.09, -0.044, 13.759], [-6.65, 3.432, 13.892], [-6.552, 0.546, 13.901], [0.145, 5.328, 15.294], [-4.217, 2.033, 14.848], [-8.593, -1.307, 14.991], [-4.422, 5.353, 15.307], [-8.954, 2.009, 15.286], [-13.336, -1.316, 14.626], [-2.057, 3.385, 16.118], [-6.531, 0.708, 16.34], [-11.022, 4.047, 16.147], [-6.544, 3.329, 16.328], [-11.021, 0.013, 16.095], [-2.057, 0.668, 16.158], [-13.262, 4.0, 17.333], [-4.317, 3.273, 17.442], [-8.801, 0.088, 17.5], [-4.314, 0.696, 17.521], [-8.797, 3.954, 17.486], [-13.268, -0.029, 17.3], [-2.039, 5.342, 18.214], [-6.812, 2.012, 18.925], [-11.059, -1.3, 18.73], [-6.383, -1.307, 18.405], [-10.923, 2.005, 18.283], [-1.987, 1.993, 18.732]]}}, {"contact_face": "(101)", "contact_strains_percent": [6.7, -6.2], "area_angstrom2": 115.3, "formula": "Cu49Si131Y33", "electron_barrier_eV": 0.33, "hole_barrier_eV": 0.79, "interface_energy_J_per_m2": -0.14, "rough_electron_barriers_at_the_semiconductors_upper_and_lower_faces_from_the_field_in_its_middle_eV": [0.1, 0.56], "k_mesh": [4, 2, 1], "largest_force_eV_per_angstrom": 0.079, "relaxation_settled": true, "thickest_mixed_layer_angstrom": 2.8, "contact_atoms": 82, "contact_atoms_over_3.6_angstrom_from_the_semiconductors": 39, "structure_from_the_learned_potential": {"lattice_angstrom": [[-1.923, 9.993, 0.0], [-11.539, 0.0, 0.0], [5.338, -0.611, 35.691]], "species": ["Cu", "Cu", "Cu", "Cu", "Cu", "Cu", "Cu", "Cu", "Cu", "Cu", "Cu", "Si", "Cu", "Cu", "Si", "Cu", "Si", "Cu", "Cu", "Y", "Y", "Y", "Y", "Y", "Si", "Y", "Si", "Si", "Cu", "Y", "Si", "Si", "Y", "Si", "Si", "Si", "Si", "Si", "Si", "Si", "Si", "Si", "Si", "Si", "Si", "Si", "Si", "Si", "Si", "Si", "Si", "Si", "Si", "Si", "Si", "Si", "Si", "Si", "Si", "Si", "Si", "Si", "Si", "Si", "Si", "Si", "Si", "Si", "Si", "Si", "Si", "Si", "Si", "Si", "Si", "Si", "Si", "Si", "Si", "Si", "Si", "Si", "Si", "Si", "Si", "Si", "Si", "Si", "Si", "Si", "Si", "Si", "Si", "Si", "Si", "Si", "Si", "Si", "Si", "Si", "Si", "Si", "Si", "Si", "Si", "Si", "Si", "Si", "Si", "Si", "Si", "Si", "Si", "Si", "Si", "Si", "Si", "Si", "Si", "Si", "Si", "Si", "Si", "Si", "Si", "Si", "Si", "Si", "Si", "Si", "Si", "Si", "Si", "Si", "Si", "Si", "Si", "Si", "Si", "Si", "Si", "Si", "Si", "Si", "Si", "Si", "Si", "Y", "Si", "Si", "Si", "Si", "Si", "Si", "Si", "Si", "Si", "Y", "Y", "Y", "Y", "Y", "Y", "Y", "Y", "Cu", "Cu", "Cu", "Cu", "Cu", "Cu", "Cu", "Cu", "Cu", "Cu", "Cu", "Cu", "Cu", "Cu", "Cu", "Cu", "Y", "Y", "Y", "Y", "Y", "Y", "Y", "Y", "Cu", "Cu", "Cu", "Cu", "Cu", "Cu", "Cu", "Cu", "Cu", "Cu", "Cu", "Cu", "Cu", "Cu", "Cu", "Cu", "Y", "Y", "Y", "Y", "Y", "Y", "Y", "Y"], "cartesian_positions_angstrom": [[-8.755, 6.079, -14.167], [-10.325, 4.194, -14.262], [-1.971, 0.892, -14.05], [-11.406, 9.172, -14.114], [-5.731, 8.948, -13.972], [-3.148, 5.832, -14.01], [-7.652, 0.975, -13.906], [-4.96, 4.034, -13.807], [-7.125, 4.854, -12.838], [-8.838, 2.934, -12.777], [-3.663, 7.958, -12.732], [-2.007, 9.721, -12.746], [-9.538, 8.12, -12.751], [-3.266, 2.728, -12.639], [-7.825, 9.84, -12.63], [-7.212, 7.438, -12.604], [-1.382, 5.473, -12.55], [-5.096, 6.118, -12.504], [-11.868, 7.541, -12.442], [-0.378, 2.763, -12.503], [-3.109, 0.13, -11.467], [-9.722, 5.448, -11.548], [-8.989, 0.223, -11.366], [-6.359, 2.572, -11.395], [-6.776, 5.862, -10.666], [-3.672, 4.637, -10.544], [-9.82, 2.746, -10.56], [-4.915, 7.387, -10.517], [-0.158, 0.883, -10.479], [-2.029, 7.834, -10.353], [-10.717, 7.719, -10.284], [-2.035, 2.386, -10.314], [-7.822, 8.648, -9.951], [-5.733, 3.313, -8.476], [-3.825, 0.055, -8.431], [-7.722, 0.115, -8.388], [-9.614, 3.295, -8.294], [-13.462, 10.053, -8.322], [-11.503, 6.707, -8.278], [-3.894, 6.716, -8.254], [-7.636, 6.473, -8.226], [-1.942, 3.334, -8.183], [-5.73, 1.142, -7.492], [-9.578, 7.824, -7.483], [-11.512, 4.455, -7.492], [-5.815, 7.825, -7.458], [-7.641, 4.296, -7.46], [-1.939, 1.082, -7.43], [-9.63, 1.098, -7.434], [-3.903, 4.452, -7.466], [-1.924, 7.824, -7.446], [-7.693, 4.442, -5.104], [-9.616, 7.773, -5.104], [-9.616, 1.11, -5.104], [-3.846, 4.442, -5.104], [-5.77, 7.773, -5.104], [-5.77, 1.11, -5.104], [-11.539, 4.442, -5.104], [-1.923, 7.773, -5.104], [-1.923, 1.11, -5.104], [-5.77, 5.552, -4.318], [-7.693, 8.883, -4.318], [-7.693, 2.221, -4.318], [-1.923, 5.552, -4.318], [-3.846, 8.883, -4.318], [-3.846, 2.221, -4.318], [-9.616, 5.552, -4.318], [-11.539, 8.883, -4.318], [-11.539, 2.221, -4.318], [-5.77, 5.552, -1.963], [-7.693, 8.883, -1.963], [-7.693, 2.221, -1.963], [-1.923, 5.552, -1.963], [-3.846, 8.883, -1.963], [-3.846, 2.221, -1.963], [-9.616, 5.552, -1.963], [-11.539, 8.883, -1.963], [-11.539, 2.221, -1.963], [-3.846, 6.662, -1.178], [-5.77, 9.993, -1.178], [-5.77, 3.331, -1.178], [-11.539, 6.662, -1.178], [-1.923, 9.993, -1.178], [-1.923, 3.331, -1.178], [-7.693, 6.662, -1.178], [-9.616, 9.993, -1.178], [-9.616, 3.331, -1.178], [-3.846, 6.662, 1.178], [-5.77, 9.993, 1.178], [-5.77, 3.331, 1.178], [-11.539, 6.662, 1.178], [-1.923, 9.993, 1.178], [-1.923, 3.331, 1.178], [-7.693, 6.662, 1.178], [-9.616, 9.993, 1.178], [-9.616, 3.331, 1.178], [-1.923, 7.773, 1.963], [-1.923, 1.11, 1.963], [-3.846, 4.442, 1.963], [-9.616, 7.773, 1.963], [-9.616, 1.11, 1.963], [-11.539, 4.442, 1.963], [-5.77, 7.773, 1.963], [-5.77, 1.11, 1.963], [-7.693, 4.442, 1.963], [-1.923, 7.773, 4.318], [-1.923, 1.11, 4.318], [-3.846, 4.442, 4.318], [-9.616, 7.773, 4.318], [-9.616, 1.11, 4.318], [-11.539, 4.442, 4.318], [-5.77, 7.773, 4.318], [-5.77, 1.11, 4.318], [-7.693, 4.442, 4.318], [-11.539, 8.883, 5.104], [-11.539, 2.221, 5.104], [-1.923, 5.552, 5.104], [-7.693, 8.883, 5.104], [-7.693, 2.221, 5.104], [-9.616, 5.552, 5.104], [-3.846, 8.883, 5.104], [-3.846, 2.221, 5.104], [-5.77, 5.552, 5.104], [-5.782, 5.538, 7.362], [-3.868, 8.944, 7.383], [-7.694, 8.861, 7.418], [-9.656, 5.468, 7.458], [-11.543, 8.89, 7.47], [-3.822, 2.284, 7.502], [-11.54, 2.203, 7.518], [-1.937, 5.567, 7.566], [-7.71, 2.225, 7.595], [-7.708, 6.604, 8.084], [-3.88, 0.04, 8.15], [-3.975, 6.761, 8.202], [-9.581, 9.93, 8.274], [-5.749, 3.39, 8.255], [-1.958, 9.929, 8.302], [-11.484, 6.695, 8.308], [-9.679, 3.304, 8.446], [-1.875, 3.315, 8.451], [-7.296, 6.06, 10.287], [-5.37, 4.272, 10.377], [-4.435, 7.641, 10.449], [-5.656, 9.604, 10.429], [-9.356, 9.147, 10.501], [-2.484, 9.114, 10.515], [-2.454, 5.754, 10.505], [-10.818, 7.119, 10.573], [-10.256, 3.325, 10.816], [-1.186, 3.129, 10.858], [-7.34, 8.141, 11.449], [-9.232, 5.541, 11.564], [-2.145, 0.97, 11.681], [-7.751, 1.007, 11.978], [-12.54, 7.951, 11.974], [-6.128, 2.743, 11.981], [-10.802, 0.894, 12.564], [-5.949, 5.651, 12.793], [-11.762, 5.253, 13.006], [-3.224, 3.371, 13.075], [-4.872, 0.422, 13.075], [-9.844, 8.37, 13.278], [-3.703, 8.341, 13.291], [-8.706, 3.332, 13.452], [-2.054, 1.032, 14.138], [-8.822, 5.952, 14.094], [-7.007, 7.84, 14.1], [-2.982, 5.882, 14.21], [-12.582, 7.924, 14.286], [-5.885, 2.954, 14.298], [-7.819, 0.907, 14.368], [-11.797, 2.785, 14.396], [-5.136, 6.665, 15.319], [-9.962, 1.579, 15.43], [-2.195, 9.819, 15.427], [-10.91, 6.563, 15.447], [-4.142, 1.655, 15.468], [-7.033, 4.812, 15.447], [-1.32, 4.686, 15.54], [-8.005, 9.704, 15.542], [-10.024, 4.172, 16.674], [-4.226, 4.264, 16.461], [-10.978, 9.222, 16.616], [-5.176, 9.193, 16.528], [-7.008, 2.122, 16.899], [-1.364, 2.057, 16.893], [-8.063, 7.098, 16.718], [-2.224, 7.117, 16.85], [-4.172, 1.59, 17.91], [-10.022, 1.564, 17.989], [-5.21, 6.56, 17.84], [-10.917, 6.631, 17.925], [-7.11, 4.747, 17.957], [-1.256, 4.672, 17.974], [-8.009, 9.666, 17.984], [-2.219, 9.724, 18.019], [-8.181, 0.366, 19.151], [-2.464, 0.322, 19.198], [-9.202, 5.35, 19.179], [-3.437, 5.324, 19.076], [-11.076, 3.406, 19.311], [-5.321, 3.477, 19.061], [-11.978, 8.5, 19.236], [-6.241, 8.405, 19.129], [-8.279, 2.966, 20.265], [-2.402, 2.93, 20.299], [-9.167, 7.941, 20.243], [-3.376, 7.987, 20.274], [-5.186, 0.835, 20.441], [-10.978, 0.829, 20.74], [-6.288, 5.858, 20.524], [-12.039, 5.818, 20.437]]}, "structure_relaxed_in_r2scan": {"lattice_angstrom": [[-1.923, 9.993, 0.0], [-11.539, 0.0, 0.0], [5.306, -0.551, 35.68]], "species": ["Cu", "Cu", "Cu", "Cu", "Cu", "Cu", "Cu", "Cu", "Cu", "Cu", "Cu", "Si", "Cu", "Cu", "Si", "Cu", "Si", "Cu", "Cu", "Y", "Y", "Y", "Y", "Y", "Si", "Y", "Si", "Si", "Cu", "Y", "Si", "Si", "Y", "Si", "Si", "Si", "Si", "Si", "Si", "Si", "Si", "Si", "Si", "Si", "Si", "Si", "Si", "Si", "Si", "Si", "Si", "Si", "Si", "Si", "Si", "Si", "Si", "Si", "Si", "Si", "Si", "Si", "Si", "Si", "Si", "Si", "Si", "Si", "Si", "Si", "Si", "Si", "Si", "Si", "Si", "Si", "Si", "Si", "Si", "Si", "Si", "Si", "Si", "Si", "Si", "Si", "Si", "Si", "Si", "Si", "Si", "Si", "Si", "Si", "Si", "Si", "Si", "Si", "Si", "Si", "Si", "Si", "Si", "Si", "Si", "Si", "Si", "Si", "Si", "Si", "Si", "Si", "Si", "Si", "Si", "Si", "Si", "Si", "Si", "Si", "Si", "Si", "Si", "Si", "Si", "Si", "Si", "Si", "Si", "Si", "Si", "Si", "Si", "Si", "Si", "Si", "Si", "Si", "Si", "Si", "Si", "Si", "Si", "Si", "Si", "Si", "Si", "Y", "Si", "Si", "Si", "Si", "Si", "Si", "Si", "Si", "Si", "Y", "Y", "Y", "Y", "Y", "Y", "Y", "Y", "Cu", "Cu", "Cu", "Cu", "Cu", "Cu", "Cu", "Cu", "Cu", "Cu", "Cu", "Cu", "Cu", "Cu", "Cu", "Cu", "Y", "Y", "Y", "Y", "Y", "Y", "Y", "Y", "Cu", "Cu", "Cu", "Cu", "Cu", "Cu", "Cu", "Cu", "Cu", "Cu", "Cu", "Cu", "Cu", "Cu", "Cu", "Cu", "Y", "Y", "Y", "Y", "Y", "Y", "Y", "Y"], "cartesian_positions_angstrom": [[-8.704, 6.043, -14.16], [-10.264, 4.152, -14.273], [-1.937, 0.885, -14.068], [-11.439, 9.133, -14.136], [-5.75, 8.895, -13.962], [-3.061, 5.818, -14.007], [-7.649, 0.922, -13.896], [-4.911, 4.03, -13.819], [-7.084, 4.839, -12.806], [-8.822, 2.894, -12.735], [-3.633, 7.952, -12.736], [-2.017, 9.73, -12.726], [-9.561, 8.083, -12.806], [-3.237, 2.734, -12.626], [-7.83, 9.783, -12.666], [-7.224, 7.412, -12.607], [-1.378, 5.475, -12.462], [-5.066, 6.13, -12.546], [-11.917, 7.56, -12.428], [-0.379, 2.795, -12.529], [-3.101, 0.134, -11.476], [-9.663, 5.436, -11.54], [-8.98, 0.221, -11.368], [-6.319, 2.526, -11.426], [-6.745, 5.869, -10.674], [-3.722, 4.636, -10.523], [-9.884, 2.735, -10.541], [-4.928, 7.392, -10.548], [-0.152, 0.9, -10.506], [-2.066, 7.888, -10.326], [-10.766, 7.68, -10.3], [-2.028, 2.386, -10.328], [-7.82, 8.615, -9.97], [-5.748, 3.295, -8.475], [-3.852, 0.071, -8.424], [-7.726, 0.114, -8.393], [-9.624, 3.302, -8.285], [-13.478, 10.087, -8.332], [-11.522, 6.723, -8.265], [-3.912, 6.719, -8.277], [-7.648, 6.494, -8.195], [-1.95, 3.336, -8.197], [-5.754, 1.136, -7.484], [-9.584, 7.823, -7.479], [-11.527, 4.463, -7.497], [-5.814, 7.841, -7.454], [-7.644, 4.303, -7.466], [-1.961, 1.086, -7.434], [-9.634, 1.102, -7.434], [-3.918, 4.448, -7.47], [-1.949, 7.844, -7.44], [-7.693, 4.442, -5.104], [-9.616, 7.773, -5.104], [-9.616, 1.11, -5.104], [-3.846, 4.442, -5.104], [-5.77, 7.773, -5.104], [-5.77, 1.11, -5.104], [-11.539, 4.442, -5.104], [-1.923, 7.773, -5.104], [-1.923, 1.11, -5.104], [-5.77, 5.552, -4.318], [-7.693, 8.883, -4.318], [-7.693, 2.221, -4.318], [-1.923, 5.552, -4.318], [-3.846, 8.883, -4.318], [-3.846, 2.221, -4.318], [-9.616, 5.552, -4.318], [-11.539, 8.883, -4.318], [-11.539, 2.221, -4.318], [-5.77, 5.552, -1.963], [-7.693, 8.883, -1.963], [-7.693, 2.221, -1.963], [-1.923, 5.552, -1.963], [-3.846, 8.883, -1.963], [-3.846, 2.221, -1.963], [-9.616, 5.552, -1.963], [-11.539, 8.883, -1.963], [-11.539, 2.221, -1.963], [-3.846, 6.662, -1.178], [-5.77, 9.993, -1.178], [-5.77, 3.331, -1.178], [-11.539, 6.662, -1.178], [-1.923, 9.993, -1.178], [-1.923, 3.331, -1.178], [-7.693, 6.662, -1.178], [-9.616, 9.993, -1.178], [-9.616, 3.331, -1.178], [-3.846, 6.662, 1.178], [-5.77, 9.993, 1.178], [-5.77, 3.331, 1.178], [-11.539, 6.662, 1.178], [-1.923, 9.993, 1.178], [-1.923, 3.331, 1.178], [-7.693, 6.662, 1.178], [-9.616, 9.993, 1.178], [-9.616, 3.331, 1.178], [-1.923, 7.773, 1.963], [-1.923, 1.11, 1.963], [-3.846, 4.442, 1.963], [-9.616, 7.773, 1.963], [-9.616, 1.11, 1.963], [-11.539, 4.442, 1.963], [-5.77, 7.773, 1.963], [-5.77, 1.11, 1.963], [-7.693, 4.442, 1.963], [-1.923, 7.773, 4.318], [-1.923, 1.11, 4.318], [-3.846, 4.442, 4.318], [-9.616, 7.773, 4.318], [-9.616, 1.11, 4.318], [-11.539, 4.442, 4.318], [-5.77, 7.773, 4.318], [-5.77, 1.11, 4.318], [-7.693, 4.442, 4.318], [-11.539, 8.883, 5.104], [-11.539, 2.221, 5.104], [-1.923, 5.552, 5.104], [-7.693, 8.883, 5.104], [-7.693, 2.221, 5.104], [-9.616, 5.552, 5.104], [-3.846, 8.883, 5.104], [-3.846, 2.221, 5.104], [-5.77, 5.552, 5.104], [-5.78, 5.54, 7.362], [-3.849, 8.949, 7.387], [-7.679, 8.865, 7.427], [-9.656, 5.473, 7.462], [-11.536, 8.887, 7.47], [-3.82, 2.286, 7.501], [-11.54, 2.218, 7.513], [-1.927, 5.558, 7.545], [-7.72, 2.226, 7.598], [-7.705, 6.609, 8.101], [-3.857, 0.04, 8.173], [-3.967, 6.764, 8.192], [-9.572, 9.928, 8.284], [-5.756, 3.39, 8.252], [-1.94, 9.946, 8.309], [-11.485, 6.697, 8.316], [-9.685, 3.314, 8.46], [-1.878, 3.308, 8.455], [-7.283, 6.035, 10.307], [-5.381, 4.27, 10.375], [-4.41, 7.624, 10.407], [-5.631, 9.583, 10.458], [-9.334, 9.112, 10.511], [-2.432, 9.04, 10.489], [-2.43, 5.759, 10.515], [-10.786, 7.109, 10.584], [-10.315, 3.364, 10.817], [-1.203, 3.092, 10.854], [-7.304, 8.102, 11.494], [-9.203, 5.565, 11.605], [-2.22, 1.009, 11.725], [-7.753, 1.004, 11.953], [-12.515, 7.913, 11.969], [-6.111, 2.713, 11.95], [-10.851, 0.901, 12.469], [-5.938, 5.616, 12.812], [-11.747, 5.237, 12.994], [-3.156, 3.346, 13.176], [-4.862, 0.425, 13.053], [-9.829, 8.348, 13.277], [-3.688, 8.316, 13.248], [-8.704, 3.289, 13.407], [-2.045, 0.972, 14.161], [-8.833, 5.916, 14.084], [-6.974, 7.85, 14.058], [-3.032, 5.873, 14.203], [-12.569, 7.942, 14.279], [-5.885, 2.966, 14.273], [-7.827, 0.871, 14.335], [-11.781, 2.77, 14.376], [-5.15, 6.68, 15.336], [-9.954, 1.573, 15.415], [-2.171, 9.825, 15.411], [-10.922, 6.583, 15.457], [-4.159, 1.665, 15.482], [-7.05, 4.804, 15.442], [-1.359, 4.67, 15.51], [-8.008, 9.701, 15.515], [-10.018, 4.181, 16.64], [-4.254, 4.26, 16.521], [-10.967, 9.219, 16.647], [-5.175, 9.209, 16.508], [-7.027, 2.126, 16.858], [-1.359, 2.064, 16.895], [-8.064, 7.11, 16.707], [-2.218, 7.127, 16.83], [-4.167, 1.61, 17.92], [-10.017, 1.575, 17.968], [-5.224, 6.579, 17.846], [-10.909, 6.633, 17.916], [-7.12, 4.752, 17.944], [-1.306, 4.682, 17.952], [-8.031, 9.677, 17.96], [-2.229, 9.718, 18.009], [-8.172, 0.409, 19.14], [-2.462, 0.359, 19.209], [-9.198, 5.4, 19.169], [-3.459, 5.336, 19.087], [-11.122, 3.402, 19.275], [-5.366, 3.466, 19.066], [-12.012, 8.495, 19.238], [-6.284, 8.414, 19.107], [-8.329, 2.987, 20.198], [-2.392, 2.95, 20.329], [-9.176, 7.968, 20.235], [-3.401, 7.988, 20.218], [-5.213, 0.868, 20.438], [-11.0, 0.85, 20.709], [-6.287, 5.863, 20.546], [-12.035, 5.827, 20.423]]}}, {"contact_face": "(101)", "contact_strains_percent": [6.7, -6.2], "area_angstrom2": 115.3, "formula": "Cu49Si129Y33", "electron_barrier_eV": 0.3, "hole_barrier_eV": 0.82, "interface_energy_J_per_m2": -0.05, "rough_electron_barriers_at_the_semiconductors_upper_and_lower_faces_from_the_field_in_its_middle_eV": [0.37, 0.23], "k_mesh": [4, 2, 1], "largest_force_eV_per_angstrom": 0.071, "relaxation_settled": true, "thickest_mixed_layer_angstrom": 2.4, "contact_atoms": 82, "contact_atoms_over_3.6_angstrom_from_the_semiconductors": 41, "structure_from_the_learned_potential": {"lattice_angstrom": [[-1.923, 9.993, 0.0], [-11.539, 0.0, 0.0], [2.331, 2.034, 35.451]], "species": ["Cu", "Cu", "Cu", "Cu", "Cu", "Cu", "Cu", "Cu", "Cu", "Cu", "Cu", "Cu", "Si", "Cu", "Cu", "Cu", "Cu", "Y", "Y", "Y", "Y", "Y", "Y", "Y", "Si", "Si", "Si", "Si", "Y", "Si", "Si", "Si", "Si", "Si", "Si", "Si", "Si", "Si", "Si", "Si", "Si", "Si", "Si", "Si", "Si", "Si", "Si", "Si", "Si", "Si", "Si", "Si", "Si", "Si", "Si", "Si", "Si", "Si", "Si", "Si", "Si", "Si", "Si", "Si", "Si", "Si", "Si", "Si", "Si", "Si", "Si", "Si", "Si", "Si", "Si", "Si", "Si", "Si", "Si", "Si", "Si", "Si", "Si", "Si", "Si", "Si", "Si", "Si", "Si", "Si", "Si", "Si", "Si", "Si", "Si", "Si", "Si", "Si", "Si", "Si", "Si", "Si", "Si", "Si", "Si", "Si", "Si", "Si", "Si", "Si", "Si", "Si", "Si", "Si", "Si", "Si", "Si", "Si", "Si", "Si", "Si", "Si", "Si", "Si", "Si", "Si", "Si", "Si", "Si", "Si", "Si", "Si", "Si", "Si", "Si", "Si", "Si", "Si", "Y", "Si", "Si", "Si", "Si", "Si", "Si", "Si", "Si", "Si", "Si", "Cu", "Si", "Si", "Si", "Si", "Si", "Y", "Y", "Y", "Y", "Y", "Y", "Y", "Y", "Cu", "Cu", "Cu", "Cu", "Cu", "Cu", "Cu", "Cu", "Cu", "Cu", "Cu", "Cu", "Cu", "Cu", "Cu", "Cu", "Y", "Y", "Y", "Y", "Y", "Y", "Y", "Y", "Cu", "Cu", "Cu", "Cu", "Cu", "Cu", "Cu", "Cu", "Cu", "Cu", "Cu", "Cu", "Cu", "Cu", "Cu", "Cu", "Y", "Y", "Y", "Y", "Y", "Y", "Y", "Y"], "cartesian_positions_angstrom": [[-1.109, 5.012, -13.683], [-10.674, 7.084, -13.432], [-5.636, 0.681, -13.654], [-0.356, 0.662, -12.896], [-6.847, 4.979, -13.5], [-9.795, 1.796, -13.623], [-5.491, 6.939, -13.354], [-3.741, 1.936, -12.858], [-3.298, 6.414, -12.631], [-11.879, 9.257, -12.658], [-1.682, 2.946, -12.404], [-7.305, 8.655, -12.491], [-7.782, 0.992, -12.585], [0.661, 3.62, -12.26], [-8.315, 3.372, -12.192], [-8.464, 6.46, -12.438], [-5.878, 2.977, -12.58], [-9.839, 8.488, -10.878], [-12.365, 6.265, -11.302], [-3.986, 10.779, -10.552], [-3.714, 4.296, -10.665], [-5.744, 1.16, -10.516], [-6.164, 7.229, -10.514], [-9.824, 1.598, -10.473], [-0.753, 3.486, -10.355], [-3.387, 7.605, -10.663], [-13.124, 9.116, -10.694], [-6.606, 4.215, -10.715], [-9.41, 5.104, -10.039], [-5.833, 9.941, -8.395], [-7.674, 0.061, -8.365], [-11.49, 6.686, -8.416], [-1.832, 3.263, -8.252], [-5.778, 3.396, -8.41], [-9.593, 3.236, -8.054], [-3.808, 6.704, -8.377], [-1.882, 9.913, -8.318], [-7.765, 6.7, -8.198], [-5.757, 1.159, -7.465], [-9.652, 7.843, -7.447], [-1.942, 1.014, -7.471], [-7.669, 4.445, -7.436], [-11.489, 4.471, -7.439], [-9.601, 1.024, -7.417], [-5.774, 7.758, -7.458], [-1.865, 7.723, -7.471], [-3.807, 4.438, -7.537], [-7.693, 4.442, -5.104], [-9.616, 7.773, -5.104], [-9.616, 1.11, -5.104], [-3.846, 4.442, -5.104], [-5.77, 7.773, -5.104], [-5.77, 1.11, -5.104], [-11.539, 4.442, -5.104], [-1.923, 7.773, -5.104], [-1.923, 1.11, -5.104], [-5.77, 5.552, -4.318], [-7.693, 8.883, -4.318], [-7.693, 2.221, -4.318], [-1.923, 5.552, -4.318], [-3.846, 8.883, -4.318], [-3.846, 2.221, -4.318], [-9.616, 5.552, -4.318], [-11.539, 8.883, -4.318], [-11.539, 2.221, -4.318], [-5.77, 5.552, -1.963], [-7.693, 8.883, -1.963], [-7.693, 2.221, -1.963], [-1.923, 5.552, -1.963], [-3.846, 8.883, -1.963], [-3.846, 2.221, -1.963], [-9.616, 5.552, -1.963], [-11.539, 8.883, -1.963], [-11.539, 2.221, -1.963], [-3.846, 6.662, -1.178], [-5.77, 9.993, -1.178], [-5.77, 3.331, -1.178], [-11.539, 6.662, -1.178], [-1.923, 9.993, -1.178], [-1.923, 3.331, -1.178], [-7.693, 6.662, -1.178], [-9.616, 9.993, -1.178], [-9.616, 3.331, -1.178], [-3.846, 6.662, 1.178], [-5.77, 9.993, 1.178], [-5.77, 3.331, 1.178], [-11.539, 6.662, 1.178], [-1.923, 9.993, 1.178], [-1.923, 3.331, 1.178], [-7.693, 6.662, 1.178], [-9.616, 9.993, 1.178], [-9.616, 3.331, 1.178], [-1.923, 7.773, 1.963], [-1.923, 1.11, 1.963], [-3.846, 4.442, 1.963], [-9.616, 7.773, 1.963], [-9.616, 1.11, 1.963], [-11.539, 4.442, 1.963], [-5.77, 7.773, 1.963], [-5.77, 1.11, 1.963], [-7.693, 4.442, 1.963], [-1.923, 7.773, 4.318], [-1.923, 1.11, 4.318], [-3.846, 4.442, 4.318], [-9.616, 7.773, 4.318], [-9.616, 1.11, 4.318], [-11.539, 4.442, 4.318], [-5.77, 7.773, 4.318], [-5.77, 1.11, 4.318], [-7.693, 4.442, 4.318], [-11.539, 8.883, 5.104], [-11.539, 2.221, 5.104], [-1.923, 5.552, 5.104], [-7.693, 8.883, 5.104], [-7.693, 2.221, 5.104], [-9.616, 5.552, 5.104], [-3.846, 8.883, 5.104], [-3.846, 2.221, 5.104], [-5.77, 5.552, 5.104], [-3.859, 8.906, 7.397], [-5.78, 5.528, 7.414], [-7.743, 8.882, 7.443], [-11.527, 8.926, 7.456], [-9.655, 5.489, 7.456], [-3.846, 2.239, 7.47], [-11.521, 2.238, 7.473], [-2.012, 5.555, 7.548], [-7.593, 2.241, 7.539], [-7.733, 6.626, 8.095], [-3.864, -0.008, 8.172], [-11.56, 6.637, 8.209], [-3.977, 6.749, 8.256], [-0.08, 0.037, 8.292], [-9.564, 3.276, 8.312], [-1.928, 3.288, 8.313], [-7.648, 0.028, 8.366], [-5.651, 3.402, 8.441], [-7.353, 6.712, 10.358], [-11.364, 9.071, 10.359], [-5.048, 7.31, 10.325], [-5.217, 9.674, 10.428], [-11.765, 6.294, 10.524], [-1.019, 0.44, 10.562], [-1.897, 2.706, 10.627], [-9.518, 3.265, 10.705], [-5.32, 3.733, 10.892], [-8.66, 8.594, 11.208], [-7.536, 4.543, 11.478], [-11.68, 4.172, 11.421], [-3.918, 1.847, 11.631], [-10.12, 6.865, 12.18], [-4.392, 5.979, 12.063], [-9.663, 1.416, 12.274], [-6.873, 9.785, 12.302], [-13.207, 9.615, 12.407], [-1.488, 6.703, 13.043], [-6.805, 1.92, 12.79], [-4.356, 8.846, 13.221], [-7.349, 6.91, 13.293], [-0.906, 2.074, 13.354], [-9.62, 4.17, 13.559], [-3.806, 3.833, 13.651], [-10.546, 9.156, 13.867], [-3.828, 1.138, 14.242], [-4.702, 6.363, 14.428], [-7.645, 9.574, 14.542], [-10.502, 6.504, 14.64], [-12.336, 4.526, 14.691], [-9.637, 1.588, 14.709], [-6.726, 4.39, 14.383], [-13.391, 9.605, 14.742], [-2.611, 5.818, 15.687], [-8.334, 5.781, 15.734], [-1.85, 0.79, 15.734], [-7.399, 0.916, 15.711], [-5.557, 2.552, 15.519], [-6.328, 7.798, 15.748], [-12.311, 7.659, 15.846], [-11.432, 2.561, 16.028], [-9.205, 8.208, 16.85], [-3.533, 8.201, 16.877], [-8.448, 3.197, 16.922], [-2.603, 3.247, 16.948], [-10.312, 0.286, 17.334], [-4.542, 0.341, 17.064], [-11.28, 5.316, 17.17], [-5.583, 5.312, 16.901], [-1.567, 0.895, 18.274], [-7.499, 0.793, 18.183], [-2.551, 5.802, 18.233], [-8.33, 5.88, 18.226], [-12.344, 7.66, 18.378], [-6.432, 7.666, 18.253], [-11.292, 2.667, 18.534], [-5.596, 2.743, 17.998], [-9.006, 2.141, 19.76], [-3.446, 2.098, 19.379], [-10.15, 7.153, 19.329], [-4.259, 7.136, 19.437], [-8.255, 8.903, 19.45], [-2.421, 9.038, 19.655], [-7.277, 4.007, 19.374], [-1.65, 3.818, 19.73], [-11.001, 9.528, 20.629], [-5.291, 9.49, 20.338], [-10.116, 4.52, 20.406], [-4.598, 4.553, 20.227], [-0.567, 1.61, 21.223], [-6.136, 1.531, 20.492], [-1.631, 6.462, 20.947], [-7.351, 6.662, 20.912]]}, "structure_relaxed_in_r2scan": {"lattice_angstrom": [[-1.923, 9.993, 0.0], [-11.539, 0.0, 0.0], [2.596, 2.079, 35.508]], "species": ["Cu", "Cu", "Cu", "Cu", "Cu", "Cu", "Cu", "Cu", "Cu", "Cu", "Cu", "Cu", "Si", "Cu", "Cu", "Cu", "Cu", "Y", "Y", "Y", "Y", "Y", "Y", "Y", "Si", "Si", "Si", "Si", "Y", "Si", "Si", "Si", "Si", "Si", "Si", "Si", "Si", "Si", "Si", "Si", "Si", "Si", "Si", "Si", "Si", "Si", "Si", "Si", "Si", "Si", "Si", "Si", "Si", "Si", "Si", "Si", "Si", "Si", "Si", "Si", "Si", "Si", "Si", "Si", "Si", "Si", "Si", "Si", "Si", "Si", "Si", "Si", "Si", "Si", "Si", "Si", "Si", "Si", "Si", "Si", "Si", "Si", "Si", "Si", "Si", "Si", "Si", "Si", "Si", "Si", "Si", "Si", "Si", "Si", "Si", "Si", "Si", "Si", "Si", "Si", "Si", "Si", "Si", "Si", "Si", "Si", "Si", "Si", "Si", "Si", "Si", "Si", "Si", "Si", "Si", "Si", "Si", "Si", "Si", "Si", "Si", "Si", "Si", "Si", "Si", "Si", "Si", "Si", "Si", "Si", "Si", "Si", "Si", "Si", "Si", "Si", "Si", "Si", "Y", "Si", "Si", "Si", "Si", "Si", "Si", "Si", "Si", "Si", "Si", "Cu", "Si", "Si", "Si", "Si", "Si", "Y", "Y", "Y", "Y", "Y", "Y", "Y", "Y", "Cu", "Cu", "Cu", "Cu", "Cu", "Cu", "Cu", "Cu", "Cu", "Cu", "Cu", "Cu", "Cu", "Cu", "Cu", "Cu", "Y", "Y", "Y", "Y", "Y", "Y", "Y", "Y", "Cu", "Cu", "Cu", "Cu", "Cu", "Cu", "Cu", "Cu", "Cu", "Cu", "Cu", "Cu", "Cu", "Cu", "Cu", "Cu", "Y", "Y", "Y", "Y", "Y", "Y", "Y", "Y"], "cartesian_positions_angstrom": [[-1.324, 4.977, -13.709], [-10.555, 7.116, -13.413], [-5.767, 0.688, -13.744], [-0.346, 0.103, -13.2], [-7.107, 4.858, -13.956], [-9.894, 1.75, -13.555], [-5.797, 6.79, -13.291], [-3.818, 1.843, -12.936], [-3.521, 6.475, -12.618], [-11.696, 9.193, -12.477], [-2.055, 3.209, -12.312], [-7.545, 8.694, -12.529], [-7.85, 0.887, -12.562], [0.486, 3.544, -12.296], [-8.39, 3.339, -12.352], [-8.383, 6.365, -12.47], [-5.978, 2.944, -12.702], [-9.77, 8.396, -10.695], [-12.383, 6.272, -11.376], [-3.936, 10.771, -10.664], [-3.885, 4.428, -10.522], [-5.76, 1.182, -10.56], [-6.161, 7.572, -10.488], [-9.83, 1.556, -10.475], [-0.831, 3.493, -10.385], [-3.354, 7.607, -10.603], [-13.079, 9.067, -10.654], [-6.562, 4.921, -11.664], [-9.278, 5.02, -10.17], [-5.815, 9.965, -8.42], [-7.638, 0.081, -8.33], [-11.474, 6.649, -8.442], [-1.826, 3.27, -8.26], [-5.704, 3.333, -8.388], [-9.558, 3.245, -8.078], [-3.832, 6.708, -8.352], [-1.878, 9.926, -8.336], [-7.778, 6.69, -8.237], [-5.719, 1.158, -7.436], [-9.655, 7.834, -7.443], [-1.939, 1.02, -7.482], [-7.608, 4.422, -7.453], [-11.471, 4.46, -7.437], [-9.591, 1.026, -7.415], [-5.801, 7.77, -7.459], [-1.863, 7.72, -7.484], [-3.801, 4.428, -7.486], [-7.693, 4.442, -5.104], [-9.616, 7.773, -5.104], [-9.616, 1.11, -5.104], [-3.846, 4.442, -5.104], [-5.77, 7.773, -5.104], [-5.77, 1.11, -5.104], [-11.539, 4.442, -5.104], [-1.923, 7.773, -5.104], [-1.923, 1.11, -5.104], [-5.77, 5.552, -4.318], [-7.693, 8.883, -4.318], [-7.693, 2.221, -4.318], [-1.923, 5.552, -4.318], [-3.846, 8.883, -4.318], [-3.846, 2.221, -4.318], [-9.616, 5.552, -4.318], [-11.539, 8.883, -4.318], [-11.539, 2.221, -4.318], [-5.77, 5.552, -1.963], [-7.693, 8.883, -1.963], [-7.693, 2.221, -1.963], [-1.923, 5.552, -1.963], [-3.846, 8.883, -1.963], [-3.846, 2.221, -1.963], [-9.616, 5.552, -1.963], [-11.539, 8.883, -1.963], [-11.539, 2.221, -1.963], [-3.846, 6.662, -1.178], [-5.77, 9.993, -1.178], [-5.77, 3.331, -1.178], [-11.539, 6.662, -1.178], [-1.923, 9.993, -1.178], [-1.923, 3.331, -1.178], [-7.693, 6.662, -1.178], [-9.616, 9.993, -1.178], [-9.616, 3.331, -1.178], [-3.846, 6.662, 1.178], [-5.77, 9.993, 1.178], [-5.77, 3.331, 1.178], [-11.539, 6.662, 1.178], [-1.923, 9.993, 1.178], [-1.923, 3.331, 1.178], [-7.693, 6.662, 1.178], [-9.616, 9.993, 1.178], [-9.616, 3.331, 1.178], [-1.923, 7.773, 1.963], [-1.923, 1.11, 1.963], [-3.846, 4.442, 1.963], [-9.616, 7.773, 1.963], [-9.616, 1.11, 1.963], [-11.539, 4.442, 1.963], [-5.77, 7.773, 1.963], [-5.77, 1.11, 1.963], [-7.693, 4.442, 1.963], [-1.923, 7.773, 4.318], [-1.923, 1.11, 4.318], [-3.846, 4.442, 4.318], [-9.616, 7.773, 4.318], [-9.616, 1.11, 4.318], [-11.539, 4.442, 4.318], [-5.77, 7.773, 4.318], [-5.77, 1.11, 4.318], [-7.693, 4.442, 4.318], [-11.539, 8.883, 5.104], [-11.539, 2.221, 5.104], [-1.923, 5.552, 5.104], [-7.693, 8.883, 5.104], [-7.693, 2.221, 5.104], [-9.616, 5.552, 5.104], [-3.846, 8.883, 5.104], [-3.846, 2.221, 5.104], [-5.77, 5.552, 5.104], [-3.863, 8.909, 7.396], [-5.772, 5.53, 7.411], [-7.748, 8.902, 7.451], [-11.515, 8.935, 7.448], [-9.651, 5.498, 7.456], [-3.846, 2.249, 7.478], [-11.512, 2.24, 7.47], [-1.993, 5.559, 7.547], [-7.604, 2.247, 7.525], [-7.723, 6.634, 8.081], [-3.862, 0.002, 8.181], [-11.549, 6.643, 8.23], [-3.956, 6.742, 8.244], [-0.072, 0.035, 8.276], [-9.567, 3.289, 8.318], [-1.914, 3.294, 8.31], [-7.664, 0.053, 8.357], [-5.668, 3.407, 8.441], [-7.327, 6.636, 10.344], [-11.355, 9.021, 10.354], [-5.041, 7.289, 10.306], [-5.248, 9.658, 10.442], [-11.778, 6.279, 10.549], [-1.053, 0.456, 10.528], [-1.905, 2.711, 10.621], [-9.547, 3.269, 10.719], [-5.329, 3.727, 10.889], [-8.639, 8.493, 11.143], [-7.56, 4.522, 11.512], [-11.707, 4.169, 11.44], [-3.913, 1.842, 11.677], [-10.12, 6.898, 12.217], [-4.354, 5.97, 12.03], [-9.609, 1.392, 12.235], [-6.967, 9.798, 12.287], [-13.217, 9.648, 12.347], [-1.494, 6.741, 13.075], [-6.784, 1.972, 12.872], [-4.4, 8.906, 13.236], [-7.344, 6.928, 13.275], [-0.88, 2.07, 13.36], [-9.631, 4.216, 13.6], [-3.759, 3.869, 13.642], [-10.532, 9.187, 13.894], [-3.798, 1.2, 14.271], [-4.649, 6.414, 14.387], [-7.611, 9.608, 14.554], [-10.481, 6.541, 14.677], [-12.336, 4.56, 14.731], [-9.587, 1.637, 14.676], [-6.751, 4.407, 14.416], [-13.398, 9.534, 14.682], [-2.623, 5.776, 15.716], [-8.304, 5.826, 15.774], [-1.787, 0.78, 15.739], [-7.363, 0.931, 15.753], [-5.511, 2.607, 15.548], [-6.294, 7.816, 15.712], [-12.273, 7.654, 15.887], [-11.343, 2.665, 15.99], [-9.225, 8.222, 16.912], [-3.508, 8.19, 16.795], [-8.421, 3.219, 16.96], [-2.564, 3.227, 16.955], [-10.341, 0.313, 17.284], [-4.546, 0.353, 17.083], [-11.254, 5.332, 17.28], [-5.553, 5.304, 16.859], [-1.594, 0.817, 18.267], [-7.489, 0.8, 18.204], [-2.525, 5.818, 18.24], [-8.356, 5.848, 18.254], [-12.274, 7.711, 18.414], [-6.516, 7.652, 18.173], [-11.352, 2.708, 18.499], [-5.571, 2.748, 18.019], [-9.176, 2.039, 19.624], [-3.392, 2.066, 19.393], [-10.13, 7.074, 19.414], [-4.386, 7.06, 19.204], [-8.202, 8.958, 19.489], [-2.456, 8.93, 19.675], [-7.325, 3.984, 19.453], [-1.607, 3.851, 19.77], [-10.946, 9.514, 20.662], [-5.295, 9.466, 20.294], [-10.036, 4.406, 20.657], [-4.565, 4.498, 20.168], [-0.543, 1.497, 21.138], [-6.177, 1.587, 20.519], [-1.562, 6.477, 21.022], [-7.371, 6.653, 20.887]]}}, {"contact_face": "(011)", "contact_strains_percent": [2.3, -5.8], "area_angstrom2": 102.5, "formula": "Cu57Si127Y33", "electron_barrier_eV": 0.21, "hole_barrier_eV": 0.91, "interface_energy_J_per_m2": 0.11, "rough_electron_barriers_at_the_semiconductors_upper_and_lower_faces_from_the_field_in_its_middle_eV": [0.08, 0.34], "k_mesh": [4, 2, 1], "largest_force_eV_per_angstrom": 0.044, "relaxation_settled": true, "thickest_mixed_layer_angstrom": 4.0, "contact_atoms": 90, "contact_atoms_over_3.6_angstrom_from_the_semiconductors": 55, "structure_from_the_learned_potential": {"lattice_angstrom": [[7.693, 0.0, 0.0], [0.0, 13.324, 0.0], [-0.382, 2.184, 40.091]], "species": ["Cu", "Y", "Y", "Y", "Cu", "Cu", "Cu", "Cu", "Y", "Y", "Cu", "Cu", "Y", "Cu", "Y", "Cu", "Y", "Y", "Y", "Cu", "Si", "Cu", "Cu", "Si", "Cu", "Si", "Si", "Si", "Si", "Si", "Si", "Si", "Si", "Si", "Si", "Y", "Si", "Si", "Si", "Y", "Si", "Si", "Si", "Si", "Si", "Si", "Si", "Si", "Si", "Si", "Si", "Si", "Si", "Si", "Si", "Si", "Si", "Si", "Si", "Si", "Si", "Si", "Si", "Si", "Si", "Si", "Si", "Si", "Si", "Si", "Si", "Si", "Si", "Si", "Si", "Si", "Si", "Si", "Si", "Si", "Si", "Si", "Si", "Si", "Si", "Si", "Si", "Si", "Si", "Si", "Si", "Si", "Si", "Si", "Si", "Si", "Si", "Si", "Si", "Si", "Si", "Si", "Si", "Si", "Si", "Si", "Si", "Si", "Si", "Si", "Si", "Si", "Si", "Si", "Si", "Si", "Si", "Si", "Si", "Si", "Si", "Si", "Si", "Si", "Si", "Si", "Si", "Si", "Si", "Si", "Si", "Si", "Si", "Si", "Si", "Si", "Y", "Si", "Si", "Si", "Si", "Si", "Si", "Si", "Si", "Si", "Si", "Si", "Si", "Si", "Si", "Si", "Cu", "Y", "Cu", "Cu", "Cu", "Y", "Y", "Y", "Y", "Cu", "Si", "Cu", "Cu", "Cu", "Cu", "Cu", "Cu", "Y", "Y", "Y", "Cu", "Y", "Y", "Cu", "Cu", "Cu", "Cu", "Cu", "Cu", "Cu", "Cu", "Cu", "Cu", "Cu", "Cu", "Cu", "Cu", "Cu", "Cu", "Cu", "Y", "Y", "Y", "Y", "Y", "Y", "Y", "Y", "Y", "Y", "Cu", "Cu", "Cu", "Cu", "Cu", "Cu", "Cu", "Cu", "Cu", "Cu", "Cu", "Cu", "Cu", "Cu", "Cu"], "cartesian_positions_angstrom": [[4.996, 3.33, -16.038], [1.798, 11.114, -16.046], [4.697, 0.377, -16.023], [0.147, 3.129, -15.975], [6.688, 11.287, -16.027], [3.654, 8.654, -15.954], [1.919, 0.741, -15.875], [0.444, 6.014, -15.951], [3.242, 5.678, -15.906], [6.376, 8.239, -15.886], [5.867, 2.157, -14.128], [7.624, 10.245, -14.044], [1.696, 8.042, -14.001], [2.802, 12.848, -13.909], [4.869, 10.709, -13.827], [0.969, 5.153, -13.663], [7.729, 13.271, -13.625], [5.815, 5.005, -13.568], [2.931, 2.543, -13.51], [4.528, 7.635, -13.647], [0.129, 2.966, -13.083], [4.912, 0.207, -12.996], [2.013, 10.755, -12.94], [3.086, 5.657, -12.795], [6.936, 7.398, -12.536], [5.339, 2.308, -11.92], [0.105, 9.483, -11.794], [3.864, 9.136, -11.647], [2.335, 12.627, -11.538], [6.023, 12.522, -11.247], [4.678, 6.886, -11.371], [1.148, 2.546, -10.845], [6.781, 5.975, -10.624], [5.835, 10.237, -10.68], [2.023, 10.269, -10.585], [1.759, 7.23, -10.574], [4.14, 0.513, -10.579], [0.404, 0.256, -10.503], [6.735, 3.574, -10.49], [3.803, 4.138, -10.358], [3.755, 6.591, -8.39], [7.494, 6.608, -8.325], [1.9, 3.314, -8.305], [5.759, 9.996, -8.316], [1.938, 10.011, -8.248], [3.919, 0.097, -8.252], [5.849, 3.327, -8.208], [0.108, 13.31, -8.2], [1.838, 7.723, -7.52], [5.635, 7.773, -7.503], [3.873, 11.149, -7.496], [-0.006, 11.079, -7.469], [5.859, 1.107, -7.445], [3.842, 4.424, -7.431], [1.987, 1.139, -7.423], [0.04, 4.46, -7.424], [5.77, 7.773, -5.104], [1.923, 7.773, -5.104], [0.0, 11.104, -5.104], [5.77, 1.11, -5.104], [3.846, 11.104, -5.104], [1.923, 1.11, -5.104], [0.0, 4.442, -5.104], [3.846, 4.442, -5.104], [0.0, 8.883, -4.318], [3.846, 8.883, -4.318], [1.923, 12.214, -4.318], [0.0, 2.221, -4.318], [5.77, 12.214, -4.318], [3.846, 2.221, -4.318], [1.923, 5.552, -4.318], [5.77, 5.552, -4.318], [0.0, 8.883, -1.963], [3.846, 8.883, -1.963], [1.923, 12.214, -1.963], [0.0, 2.221, -1.963], [5.77, 12.214, -1.963], [3.846, 2.221, -1.963], [1.923, 5.552, -1.963], [5.77, 5.552, -1.963], [1.923, 9.993, -1.178], [5.77, 9.993, -1.178], [3.846, 13.324, -1.178], [1.923, 3.331, -1.178], [0.0, 0.0, -1.178], [5.77, 3.331, -1.178], [3.846, 6.662, -1.178], [0.0, 6.662, -1.178], [1.923, 9.993, 1.178], [5.77, 9.993, 1.178], [3.846, 13.324, 1.178], [1.923, 3.331, 1.178], [7.693, 13.324, 1.178], [5.77, 3.331, 1.178], [3.846, 6.662, 1.178], [7.693, 6.662, 1.178], [3.846, 11.104, 1.963], [0.0, 11.104, 1.963], [5.77, 1.11, 1.963], [3.846, 4.442, 1.963], [1.923, 1.11, 1.963], [0.0, 4.442, 1.963], [5.77, 7.773, 1.963], [1.923, 7.773, 1.963], [3.846, 11.104, 4.318], [7.693, 11.104, 4.318], [5.77, 1.11, 4.318], [3.846, 4.442, 4.318], [1.923, 1.11, 4.318], [7.693, 4.442, 4.318], [5.77, 7.773, 4.318], [1.923, 7.773, 4.318], [5.77, 12.214, 5.104], [1.923, 12.214, 5.104], [0.0, 2.221, 5.104], [5.77, 5.552, 5.104], [3.846, 2.221, 5.104], [1.923, 5.552, 5.104], [0.0, 8.883, 5.104], [3.846, 8.883, 5.104], [1.996, 5.468, 7.399], [3.878, 2.18, 7.413], [5.821, 12.201, 7.444], [1.893, 12.181, 7.484], [3.802, 8.931, 7.479], [5.779, 5.539, 7.488], [7.647, 2.274, 7.504], [7.664, 8.861, 7.514], [3.87, 13.268, 8.132], [3.806, 6.691, 8.186], [0.122, 6.569, 8.203], [1.974, 3.27, 8.189], [0.005, 0.057, 8.244], [5.719, 10.027, 8.348], [1.863, 9.967, 8.367], [5.684, 3.356, 8.365], [5.941, 7.462, 10.08], [3.872, 13.251, 10.434], [2.519, 3.174, 10.446], [3.148, 6.872, 10.495], [7.667, 0.241, 10.585], [0.841, 6.285, 10.628], [4.983, 3.44, 10.677], [5.636, 10.188, 10.773], [1.7, 10.024, 10.781], [2.063, 1.102, 11.3], [7.554, 11.409, 11.415], [5.656, 1.097, 11.573], [3.612, 11.227, 11.571], [0.855, 4.192, 11.717], [4.614, 5.572, 11.861], [0.995, 8.153, 12.218], [6.538, 3.089, 12.588], [4.003, 8.568, 12.69], [2.198, 6.006, 12.832], [3.594, 0.132, 12.856], [0.776, 10.397, 13.268], [3.572, 3.117, 13.407], [6.989, 5.963, 13.541], [0.72, 0.383, 13.774], [5.682, 11.44, 13.829], [2.858, 11.346, 13.858], [6.951, 8.772, 13.985], [5.618, 1.039, 13.922], [0.83, 3.577, 13.965], [4.213, 5.952, 14.132], [1.87, 8.201, 14.456], [1.772, 2.419, 15.875], [3.45, 10.295, 15.908], [6.619, 2.802, 15.933], [3.664, 0.06, 15.959], [2.06, 5.415, 15.97], [6.497, 13.163, 16.009], [0.682, 10.625, 16.059], [5.07, 7.981, 16.055], [0.136, 7.741, 16.117], [4.836, 5.086, 16.245], [5.505, 11.071, 16.904], [2.348, 8.344, 16.961], [7.03, 5.635, 16.951], [3.862, 2.996, 16.911], [0.933, 0.387, 16.935], [6.846, 9.193, 18.056], [3.731, 6.535, 18.118], [0.724, 3.813, 18.016], [5.349, 1.211, 18.03], [2.323, 11.85, 18.051], [4.429, 12.492, 19.0], [1.298, 9.801, 18.976], [5.892, 7.132, 18.963], [2.822, 4.463, 18.965], [7.478, 1.78, 18.952], [4.099, 9.547, 18.982], [0.984, 6.841, 19.007], [5.631, 4.15, 19.035], [2.592, 1.516, 18.998], [7.21, 12.177, 18.969], [7.003, 9.062, 21.139], [3.92, 6.429, 21.129], [0.86, 3.701, 21.142], [5.534, 1.062, 21.134], [2.425, 11.721, 21.108], [6.728, 6.115, 21.138], [3.65, 3.474, 21.153], [0.601, 0.755, 21.144], [5.226, 11.442, 21.164], [2.127, 8.791, 21.124], [4.228, 9.415, 22.11], [1.147, 6.782, 22.081], [5.776, 4.084, 22.078], [2.773, 1.351, 21.964], [7.36, 12.005, 22.094], [5.61, 7.565, 23.219], [2.492, 4.918, 23.191], [7.14, 2.281, 23.24], [4.167, 12.871, 23.156], [1.119, 10.19, 23.16]]}, "structure_relaxed_in_r2scan": {"lattice_angstrom": [[7.693, 0.0, 0.0], [0.0, 13.324, 0.0], [-0.341, 2.2, 40.223]], "species": ["Cu", "Y", "Y", "Y", "Cu", "Cu", "Cu", "Cu", "Y", "Y", "Cu", "Cu", "Y", "Cu", "Y", "Cu", "Y", "Y", "Y", "Cu", "Si", "Cu", "Cu", "Si", "Cu", "Si", "Si", "Si", "Si", "Si", "Si", "Si", "Si", "Si", "Si", "Y", "Si", "Si", "Si", "Y", "Si", "Si", "Si", "Si", "Si", "Si", "Si", "Si", "Si", "Si", "Si", "Si", "Si", "Si", "Si", "Si", "Si", "Si", "Si", "Si", "Si", "Si", "Si", "Si", "Si", "Si", "Si", "Si", "Si", "Si", "Si", "Si", "Si", "Si", "Si", "Si", "Si", "Si", "Si", "Si", "Si", "Si", "Si", "Si", "Si", "Si", "Si", "Si", "Si", "Si", "Si", "Si", "Si", "Si", "Si", "Si", "Si", "Si", "Si", "Si", "Si", "Si", "Si", "Si", "Si", "Si", "Si", "Si", "Si", "Si", "Si", "Si", "Si", "Si", "Si", "Si", "Si", "Si", "Si", "Si", "Si", "Si", "Si", "Si", "Si", "Si", "Si", "Si", "Si", "Si", "Si", "Si", "Si", "Si", "Si", "Si", "Y", "Si", "Si", "Si", "Si", "Si", "Si", "Si", "Si", "Si", "Si", "Si", "Si", "Si", "Si", "Si", "Cu", "Y", "Cu", "Cu", "Cu", "Y", "Y", "Y", "Y", "Cu", "Si", "Cu", "Cu", "Cu", "Cu", "Cu", "Cu", "Y", "Y", "Y", "Cu", "Y", "Y", "Cu", "Cu", "Cu", "Cu", "Cu", "Cu", "Cu", "Cu", "Cu", "Cu", "Cu", "Cu", "Cu", "Cu", "Cu", "Cu", "Cu", "Y", "Y", "Y", "Y", "Y", "Y", "Y", "Y", "Y", "Y", "Cu", "Cu", "Cu", "Cu", "Cu", "Cu", "Cu", "Cu", "Cu", "Cu", "Cu", "Cu", "Cu", "Cu", "Cu"], "cartesian_positions_angstrom": [[4.918, 3.342, -16.11], [1.704, 11.119, -16.105], [4.65, 0.385, -16.074], [0.085, 3.111, -16.08], [6.6, 11.323, -16.011], [3.601, 8.673, -16.016], [1.868, 0.757, -15.915], [0.348, 6.062, -15.886], [3.153, 5.726, -16.023], [6.327, 8.319, -15.986], [5.798, 2.19, -14.188], [7.478, 10.226, -14.019], [1.715, 8.113, -14.016], [2.74, 12.895, -13.921], [4.718, 10.749, -13.887], [0.913, 5.235, -13.601], [7.681, 13.362, -13.668], [5.77, 5.082, -13.806], [2.867, 2.674, -13.587], [4.511, 7.714, -13.672], [0.033, 3.023, -13.147], [4.863, 0.26, -13.032], [1.802, 10.886, -12.978], [3.088, 5.68, -12.852], [6.974, 7.365, -12.578], [5.308, 2.367, -11.985], [0.134, 9.439, -11.788], [4.003, 9.065, -11.644], [2.311, 12.626, -11.511], [5.978, 12.51, -11.295], [4.732, 6.81, -11.438], [1.094, 2.521, -10.974], [6.858, 5.919, -10.69], [5.893, 10.239, -10.679], [2.1, 10.23, -10.653], [1.846, 7.235, -10.6], [4.129, 0.493, -10.554], [0.354, 0.229, -10.532], [6.703, 3.521, -10.483], [3.754, 4.117, -10.395], [3.768, 6.547, -8.37], [7.545, 6.59, -8.331], [1.924, 3.31, -8.293], [5.78, 9.982, -8.315], [1.958, 9.983, -8.287], [3.915, 0.064, -8.24], [5.858, 3.31, -8.2], [0.105, 13.304, -8.214], [1.872, 7.704, -7.511], [5.659, 7.745, -7.519], [3.882, 11.12, -7.493], [0.018, 11.064, -7.477], [5.856, 1.089, -7.441], [3.851, 4.404, -7.412], [1.986, 1.135, -7.428], [0.057, 4.446, -7.417], [5.77, 7.773, -5.104], [1.923, 7.773, -5.104], [0.0, 11.104, -5.104], [5.77, 1.11, -5.104], [3.846, 11.104, -5.104], [1.923, 1.11, -5.104], [0.0, 4.442, -5.104], [3.846, 4.442, -5.104], [0.0, 8.883, -4.318], [3.846, 8.883, -4.318], [1.923, 12.214, -4.318], [0.0, 2.221, -4.318], [5.77, 12.214, -4.318], [3.846, 2.221, -4.318], [1.923, 5.552, -4.318], [5.77, 5.552, -4.318], [0.0, 8.883, -1.963], [3.846, 8.883, -1.963], [1.923, 12.214, -1.963], [0.0, 2.221, -1.963], [5.77, 12.214, -1.963], [3.846, 2.221, -1.963], [1.923, 5.552, -1.963], [5.77, 5.552, -1.963], [1.923, 9.993, -1.178], [5.77, 9.993, -1.178], [3.846, 13.324, -1.178], [1.923, 3.331, -1.178], [0.0, 0.0, -1.178], [5.77, 3.331, -1.178], [3.846, 6.662, -1.178], [0.0, 6.662, -1.178], [1.923, 9.993, 1.178], [5.77, 9.993, 1.178], [3.846, 13.324, 1.178], [1.923, 3.331, 1.178], [7.693, 13.324, 1.178], [5.77, 3.331, 1.178], [3.846, 6.662, 1.178], [7.693, 6.662, 1.178], [3.846, 11.104, 1.963], [0.0, 11.104, 1.963], [5.77, 1.11, 1.963], [3.846, 4.442, 1.963], [1.923, 1.11, 1.963], [0.0, 4.442, 1.963], [5.77, 7.773, 1.963], [1.923, 7.773, 1.963], [3.846, 11.104, 4.318], [7.693, 11.104, 4.318], [5.77, 1.11, 4.318], [3.846, 4.442, 4.318], [1.923, 1.11, 4.318], [7.693, 4.442, 4.318], [5.77, 7.773, 4.318], [1.923, 7.773, 4.318], [5.77, 12.214, 5.104], [1.923, 12.214, 5.104], [0.0, 2.221, 5.104], [5.77, 5.552, 5.104], [3.846, 2.221, 5.104], [1.923, 5.552, 5.104], [0.0, 8.883, 5.104], [3.846, 8.883, 5.104], [1.992, 5.456, 7.406], [3.877, 2.172, 7.412], [5.818, 12.199, 7.444], [1.895, 12.171, 7.48], [3.808, 8.918, 7.474], [5.788, 5.523, 7.477], [7.652, 2.254, 7.497], [7.673, 8.864, 7.503], [3.866, 13.263, 8.138], [3.811, 6.677, 8.181], [0.127, 6.581, 8.194], [1.975, 3.256, 8.202], [0.008, 0.044, 8.255], [5.727, 10.03, 8.346], [1.872, 9.961, 8.375], [5.691, 3.339, 8.355], [5.931, 7.445, 10.05], [3.866, 13.266, 10.444], [2.502, 3.187, 10.469], [3.176, 6.852, 10.512], [7.66, 0.242, 10.593], [0.873, 6.36, 10.674], [4.972, 3.404, 10.658], [5.652, 10.17, 10.762], [1.728, 10.023, 10.792], [2.059, 1.112, 11.321], [7.566, 11.403, 11.411], [5.64, 1.146, 11.577], [3.644, 11.226, 11.571], [0.835, 4.24, 11.722], [4.679, 5.518, 11.86], [0.976, 8.178, 12.31], [6.573, 3.11, 12.626], [3.977, 8.569, 12.69], [2.171, 5.999, 12.86], [3.644, 0.153, 12.87], [0.784, 10.41, 13.284], [3.593, 3.1, 13.475], [7.0, 5.953, 13.666], [0.774, 0.374, 13.83], [5.692, 11.442, 13.848], [2.86, 11.399, 13.863], [6.954, 8.78, 14.014], [5.677, 1.051, 13.923], [0.885, 3.624, 13.988], [4.209, 5.971, 14.105], [1.915, 8.248, 14.529], [1.822, 2.417, 15.883], [3.459, 10.264, 15.857], [6.678, 2.781, 15.982], [3.701, 0.075, 16.009], [2.106, 5.436, 16.034], [6.527, 13.146, 16.006], [0.694, 10.637, 16.087], [5.058, 7.962, 16.078], [0.147, 7.73, 16.124], [4.883, 5.058, 16.172], [5.503, 11.057, 16.89], [2.343, 8.352, 17.007], [7.04, 5.632, 16.966], [3.896, 2.999, 16.922], [0.94, 0.4, 16.947], [6.847, 9.198, 18.089], [3.755, 6.515, 18.164], [0.74, 3.825, 18.075], [5.377, 1.208, 18.069], [2.318, 11.872, 18.097], [4.416, 12.526, 19.041], [1.292, 9.822, 19.013], [5.888, 7.155, 19.015], [2.808, 4.482, 19.046], [7.481, 1.799, 18.999], [4.1, 9.577, 19.012], [0.975, 6.866, 19.044], [5.613, 4.164, 19.066], [2.594, 1.542, 19.022], [7.19, 12.184, 18.977], [7.005, 9.069, 21.201], [3.916, 6.436, 21.192], [0.854, 3.696, 21.212], [5.534, 1.064, 21.207], [2.407, 11.708, 21.169], [6.719, 6.1, 21.171], [3.644, 3.466, 21.212], [0.608, 0.731, 21.145], [5.209, 11.445, 21.192], [2.13, 8.788, 21.162], [4.221, 9.436, 22.15], [1.117, 6.805, 22.133], [5.755, 4.081, 22.122], [2.733, 1.375, 22.04], [7.324, 12.049, 22.126], [5.61, 7.597, 23.294], [2.458, 4.96, 23.286], [7.125, 2.291, 23.322], [4.155, 12.898, 23.227], [1.079, 10.245, 23.276]]}}], "notes_on_the_results": {"notes": ["at electron barriers under 0.11 eV the Fermi level is inside r²SCAN's own conduction band, whose electrons may hold the barrier up", "in 3 of its 4 cells the two crystals have mixed, so the interface isn't abrupt: the barrier there is that of the mixed layer found, and not of the contact's own crystal and face, and the interface energy includes the heat of that reaction, as far as this thin cell and short search let it go", "the search could add or remove atoms at the chemical potentials given, as if from a reservoir, and the interface energy includes what that gained; had the two crystals been their only source, with pure elements left over, the same cells would give 0.12 J/m², or less if those elements reacted in turn"]}, "run_times": ["structure search with the learned potential PET-MAD, 6 runs (156 to 217 atoms): 654 to 1,205 s each on 16 vCPUs (AMD EPYC).", "r²SCAN relaxation in our DFT code, 4 runs (156 to 217 atoms): 209 to 422 s each on 16 vCPUs (AMD EPYC, Intel Xeon).", "r²SCAN single point in our DFT code (156 atoms): 1,268 s on 16 vCPUs (Intel Xeon).", "r²SCAN single point in our DFT code, 2 runs (211 to 213 atoms): 166 to 258 s each on 16 vCPUs (AMD EPYC).", "r²SCAN single point in our DFT code (217 atoms): 160 s on 60 vCPUs (AMD EPYC)."]}